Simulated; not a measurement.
{"reaction": "MoF4 + NH3 → MoF3(NH2) + HF", "what": "Exchange of F in molybdenum tetrafluoride with NH3, in the gas", "ligands": {"NH2": "amido"}, "about": "Each species is calculated as one uncharged molecule in vacuum, in its lowest form found, whatever its form in a real solid, liquid or vapour. Molecules are chosen to fill series, and some have never been made.", "series": ["Exchange of F in MF4 with NH3, in the gas", "Exchange of X in MoX4 with NH3, in the gas", "Exchange of F in MoF4 with a co-reactant, in the gas"], "method": {"program": "The DFT code, in Gaussian basis sets, with all electrons and scalar relativity (X2C).", "structures": "Shapes, conformers and spins were searched with the learned potential OrbMol-v2. The lowest few of each spin were then relaxed in PBE0-D3(BJ), which also gave the harmonic vibrations. That used x2c-TZVPPall on C and H, and the energies' basis on other atoms.", "energies": "Single points on those structures, each with a search for lower electronic states, in x2c-TZVPPall (quadruple zeta from K on) with added diffuse functions, and with no counterpoise correction. Open shells are unrestricted, and so is a singlet where that lowers it. Each species has the spin that is lowest in ωB97M-V, which is the main method. ωB97M(2) is a double hybrid. Its second-order term can fail badly for a partly filled d shell, above all in the first row.", "CCSD(T)": "On restricted Hartree–Fock orbitals, in x2c-TZVPPall, plus MP2's change on going to x2c-QZVPPall with added diffuse functions. Hf to Hg instead have cc-pwCVTZ-PP and cc-pwCVQZ-PP, with core potentials. The valence is correlated, with any shells just under it, and the rest is frozen. It isn't extrapolated to a complete basis.", "thermal_terms": "An ideal gas at 1 bar, of rigid rotors with PBE0-D3(BJ)'s unscaled harmonic vibrations. The entropy of modes under about 100 cm⁻¹ is damped by Grimme's formula. Only one conformer counts, so entropies and free energies of floppy molecules are rough. All the methods share these terms, and the spin–orbit shift.", "charges_and_bond_orders": "Intrinsic charges and spin populations come from the DFT code's own form of intrinsic atomic orbitals, and bond orders are Wiberg–Mayer indices in similar orbitals.", "spin_orbit_coupling": "Its shift is that of self-consistent two-component PBE0, in a triple-zeta basis with spin–orbit core potentials on heavy atoms. A light degenerate radical has its first-order lowering instead, and a free F, Cl or Br atom has its hydride's shift plus that lowering (an atom's from the DFT code's built-in PBE atom)."}, "check_against_measurements": "This reaction counts as unchecked, as the check had too few cases like it. On 30 measured exchange enthalpies (nearly all the mean, per ligand, of replacing all of a centre's halides, methyls or hydrides with HF or water), ωB97M-V is off by a mean of 5 kJ/mol (11%), and passes the marks that were set beforehand.", "check_of_the_search": "Of 139 random reactions that were searched again, with 2.5 times the effort and other random starts, 0 of 263 species and 2 of 32 saddles came out over 4 kJ/mol lower. The largest fall in a barrier was 41 kJ/mol (13%). The reaction enthalpies moved by a mean of 0.1 kJ/mol (0.04%). That leaves out 1 whose repeat hadn't ended.", "products_less_reactants": {"enthalpy_at_298_K_kJ_per_mol": {"ωB97M-V": 37.8, "PBE0-D3(BJ)": 33.3, "r²SCAN-D4": 40.8, "ωB97M(2)": 37.9, "CCSD(T)": 26.7}, "agreement": "The 5 values agree on its sign. They span 14 kJ/mol, or 37% of ωB97M-V's.", "its_parts_kJ_per_mol": {"ωB97M-V electronic energy": 41.5, "spin–orbit shift": 0.0, "PBE0-D3(BJ) zero-point energy": -4.2, "heating to 298 K": 0.4}, "PBE0-D3(BJ)_entropy_at_298_K_J_per_mol_K": 8, "ωB97M-V_Gibbs_energy_at_1_bar_kJ_per_mol": {"298 K": 36, "500 K": 33, "700 K": 30}, "D3(BJ)_dispersion's_part_of_PBE0's_value_kJ_per_mol": -3.1}, "barrier": {"path": "One step, in the reactant's spin, in which one molecule of the co-reactant binds to the centre, and passes a hydrogen to the leaving ligand's donor atom. No other mechanism was searched, and one may be faster. Any complex of the two reactants isn't calculated here. Where a Lewis acid meets a base such as NH3 or H2O, the barrier from their complex can be higher by 100 kJ/mol or more.", "search": "It's the lowest found in 16 tries with the learned potential OrbMol-v2, refined in PBE0-D3(BJ). It was followed downhill to both sides in PBE0-D3(BJ) too. ", "check_against_measurements": "This kind of step is unchecked, as the check had no such case. A check on 9 measured activation energies (of β-hydride elimination from alkyls of B, Al and Ga, and of the decay of SiH4, Si2H6 and GeH4) missed its marks, as only 5 gave a saddle in PBE0. With ωB97M-V added for such saddles, 9 of the same cases give one, and ωB97M-V is off by a mean of 10 kJ/mol (6.3%), and most on Si2H6, whose saddle lies under its products. Its changes between like molecules are 83% off, and too few are clear for a verdict.", "notes": ["In enthalpy the saddle lies below the separate products, so parting those takes more than this barrier."], "from_the_separate_reactants_to_the_saddle_without_tunnelling": {"enthalpy_at_298_K_kJ_per_mol": {"ωB97M-V": 20.7, "PBE0-D3(BJ)": 13.3, "r²SCAN-D4": 16.8, "ωB97M(2)": 21.9, "CCSD(T)": 12.9}, "agreement": "The 5 values agree on its sign. They span 9 kJ/mol, or 43% of ωB97M-V's.", "its_parts_kJ_per_mol": {"ωB97M-V electronic energy": 20.7, "spin–orbit shift": 0.1, "PBE0-D3(BJ) zero-point energy": 5.1, "heating to 298 K": -5.2}, "PBE0-D3(BJ)_entropy_at_298_K_J_per_mol_K": -133, "ωB97M-V_Gibbs_energy_at_1_bar_kJ_per_mol": {"298 K": 60, "500 K": 88, "700 K": 115}, "D3(BJ)_dispersion's_part_of_PBE0's_value_kJ_per_mol": -7.5}, "saddle_in_PBE0-D3(BJ)": {"imaginary_wavenumber_cm⁻¹": 71, "breaking": [{"bond": "N–H", "length_Å": 1.706, "order": 0.18}, {"bond": "Mo–F", "length_Å": 3.057, "order": 0.05}], "forming": [{"bond": "F–H", "length_Å": 0.954, "order": 0.61}, {"bond": "Mo–N", "length_Å": 1.975, "order": 0.95}], "moving_hydrogen's_intrinsic_charge_e": 0.44, "centre's_intrinsic_charge_e": 1.79, "atoms_Å": "Mo 0.000 0.000 0.000; F 0.452 -1.602 0.779; F -1.686 -0.074 -0.753; F 1.101 0.963 -1.140; F 2.422 0.514 1.793; N 0.045 1.469 1.320; H 1.603 1.002 1.834; H 0.173 2.393 0.920; H -0.671 1.513 2.036"}}, "rates": {"method": "Transition-state theory for this one path, with no tunnelling or recrossing, for a free precursor molecule in 100 Pa of the co-reactant. It's capped where the step or its reverse would outrun the collisions of hard spheres 5 Å across. Where the two bind by over about 90 kJ/mol, most of the precursor can be held as their complex, and reacts more slowly than this. It's the forward rate alone, in the high-pressure limit, so a small molecule at a reactor's pressure can be far slower, and a surface far faster. The rates aren't checked against measurements, and an error of 10 kJ/mol changes one 8-fold at 300 °C. The methods share their entropies, whose error can be tenfold too, and isn't in the spread.", "200 °C": {"log10_of_the_rate_per_s": {"ωB97M-V": 0.7, "PBE0-D3(BJ)": 1.5, "r²SCAN-D4": 1.1, "ωB97M(2)": 0.6, "CCSD(T)": 1.6}, "spread_across_methods_in_powers_of_ten": 1.0, "in_ωB97M-V": {"set_by": "the saddle", "ΔH_kJ_per_mol": 21, "log10_of_the_prefactor_of_exp(−ΔH/RT)_per_s": 3.0}}, "300 °C": {"log10_of_the_rate_per_s": {"ωB97M-V": 1.2, "PBE0-D3(BJ)": 1.8, "r²SCAN-D4": 1.5, "ωB97M(2)": 1.1, "CCSD(T)": 1.9}, "spread_across_methods_in_powers_of_ten": 0.8, "in_ωB97M-V": {"set_by": "the saddle", "ΔH_kJ_per_mol": 22, "log10_of_the_prefactor_of_exp(−ΔH/RT)_per_s": 3.2}}, "400 °C": {"log10_of_the_rate_per_s": {"ωB97M-V": 1.5, "PBE0-D3(BJ)": 2.1, "r²SCAN-D4": 1.8, "ωB97M(2)": 1.4, "CCSD(T)": 2.1}, "spread_across_methods_in_powers_of_ten": 0.7, "in_ωB97M-V": {"set_by": "the saddle", "ΔH_kJ_per_mol": 23, "log10_of_the_prefactor_of_exp(−ΔH/RT)_per_s": 3.3}}}, "species": [{"species": "MoF4", "name": "molybdenum tetrafluoride", "formula": "F4Mo", "spin": "triplet", "⟨S²⟩_in_ωB97M-V": 2.005, "spins_tried": ["singlet", "triplet"], "electronic_energies_of_other_low_spins_over_this_one_kJ_per_mol": {"broken-symmetry singlet (a mixture of spins, with ⟨S²⟩ = 0.99 in ωB97M-V)": {"ωB97M-V": 34.7, "PBE0-D3(BJ)": 40.0, "r²SCAN-D4": 45.6, "ωB97M(2)": 36.7}}, "starts_relaxed": {"by the learned potential": 34, "by DFT, until clearly higher": 10}, "in_PBE0-D3(BJ)": {"bonds_to_the_centre": [{"ligand": "F", "count": 4, "distances_Å": {"Mo–F": 1.848}, "bond_order": 0.82, "relaxed_force_constant_N_per_m": 440, "ligand's_intrinsic_charge_e": -0.48}], "angles_degrees": {"F–Mo–F": [109, 110]}, "centre's_charge_e": {"intrinsic": 1.93, "Bader": 2.48}, "centre's_intrinsic_spin_population": 1.72, "dipole_moment_D": 0.02, "highest_filled_level_eV": -7.46, "orbital_gap_eV": 4.89, "zero_point_energy_kJ_per_mol": 19.9, "entropy_at_298_K_J_per_mol_K": 343, "strongest_harmonic_infrared_bands_[cm⁻¹,km/mol]": [[101, 99], [685, 581]], "atoms_Å": "Mo 0.000 0.000 0.000; F 0.340 -1.694 -0.655; F -1.807 0.170 0.346; F 0.509 1.256 -1.256; F 0.954 0.265 1.561"}}, {"species": "NH3", "name": "ammonia", "formula": "H3N", "smiles": "N", "spin": "singlet"}, {"species": "MoF3(NH2)", "name": "amidotrifluoromolybdenum", "formula": "H2F3MoN", "spin": "triplet", "⟨S²⟩_in_ωB97M-V": 2.005, "spins_tried": ["singlet", "triplet"], "electronic_energies_of_other_low_spins_over_this_one_kJ_per_mol": {"broken-symmetry singlet (a mixture of spins, with ⟨S²⟩ = 0.68 in ωB97M-V)": {"ωB97M-V": 16.3, "PBE0-D3(BJ)": 22.3, "r²SCAN-D4": 25.7, "ωB97M(2)": 14.9}}, "starts_relaxed": {"by the learned potential": 50, "by DFT, until clearly higher": 10}, "in_PBE0-D3(BJ)": {"bonds_to_the_centre": [{"ligand": "F", "count": 1, "distances_Å": {"Mo–F": 1.875}, "bond_order": 0.79, "relaxed_force_constant_N_per_m": 405, "ligand's_intrinsic_charge_e": -0.51}, {"ligand": "F", "count": 2, "distances_Å": {"Mo–F": 1.86}, "bond_order": 0.75, "relaxed_force_constant_N_per_m": 245, "ligand's_intrinsic_charge_e": -0.51}, {"ligand": "NH2", "count": 1, "distances_Å": {"Mo–N": 1.901}, "bond_order": 1.15, "relaxed_force_constant_N_per_m": 406, "ligand's_intrinsic_charge_e": -0.23}], "angles_degrees": {"F–Mo–F": [107, 109, 116], "F–Mo–N": [89, 116]}, "centre's_charge_e": {"intrinsic": 1.76, "Bader": 2.34}, "centre's_intrinsic_spin_population": 1.78, "dipole_moment_D": 3.05, "highest_filled_level_eV": -6.41, "orbital_gap_eV": 4.04, "zero_point_energy_kJ_per_mol": 81.6, "entropy_at_298_K_J_per_mol_K": 369, "strongest_harmonic_infrared_bands_[cm⁻¹,km/mol]": [[390, 166], [642, 94], [668, 107], [677, 216], [734, 98]], "atoms_Å": "Mo 0.000 0.000 0.000; F 1.686 -0.305 0.762; F -1.155 0.585 1.335; F 0.243 1.148 -1.444; N -0.109 -1.850 -0.424; H 0.656 -2.463 -0.177; H -0.860 -2.329 -0.899"}}, {"species": "HF", "name": "hydrogen fluoride", "formula": "HF", "smiles": "F", "spin": "singlet"}], "run_times": ["search over shapes, conformers and spins, with the learned potential OrbMol-v2, 4 runs (2 to 7 atoms): 10 to 56 s each on 4 vCPUs (AMD EPYC).", "PBE0-D3(BJ) relaxations and vibrations, in the DFT code, 4 runs (2 to 7 atoms): 4 to 1,656 s each on 4 vCPUs (AMD EPYC).", "single points in four functionals, with PBE0's charges and bond orders, in the DFT code, 7 runs (2 to 9 atoms): 9 to 128 s each on 4 vCPUs (AMD EPYC).", "PBE0 single points without and with spin–orbit coupling, in the DFT code, 5 runs (2 to 9 atoms): 3 to 67 s each on 4 vCPUs (AMD EPYC).", "CCSD(T) in a triple-zeta basis, and MP2 in a quadruple-zeta one, in the DFT code, 2 runs (5 to 7 atoms): 154 to 274 s each on 8 vCPUs (AMD EPYC).", "CCSD(T) in a triple-zeta basis, and MP2 in a quadruple-zeta one, in the DFT code, 2 runs (2 to 4 atoms): 3 s each on 4 vCPUs (AMD EPYC).", "search for the saddle point, with the learned potential OrbMol-v2 (9 atoms): 73 s on 4 vCPUs (AMD EPYC).", "PBE0-D3(BJ) saddle search and vibrations, in the DFT code (9 atoms): 838 s on 4 vCPUs (AMD EPYC).", "CCSD(T) in a triple-zeta basis, and MP2 in a quadruple-zeta one, in the DFT code (9 atoms): 472 s on 16 vCPUs (AMD EPYC)."]}